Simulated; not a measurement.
{"formula": "Sr2MnSi2O7", "space_group": "P-42_1m", "property": "effective masses", "method": {"name": "r²SCAN+U without spin–orbit coupling or phonons, as the bare bands' conductivity masses, averaged over each edge's carriers at 300 K", "program": "The DFT code and BoltzTraP2 26.3.1"}, "notes": ["A carrier's mass is the harmonic mean over directions.", "The distance to the next band is the least at one k-point, among the states within 0.1 eV of the edge.", "The moments are held in their order, which a real crystal may have lost at 300 K. Another order, even of nearly the same energy, can halve or double a heavy mass.", "Values are capped at 50 mₑ. A heavier mass is only rough, and the interpolation's noise can make it far too light.", "These masses can depend strongly on the U, and with the same U two codes differed by a quarter in one of our tests. Real carriers in such a crystal may hop as small polarons, which are left out.", "The remaining notes are on the crystal's structure and ground state.", "In our tests on oxides of divalent Mn or Ni, the gap in r²SCAN with a U was mostly too narrow, by up to 1.8 eV.", "r²SCAN+U can choose the wrong magnetic order, or give one to a crystal that really has none."], "caution": "Some of these results are doubtful; see the notes after them.", "values": {"electron_mass_mₑ": 0.47, "electron_masses_by_direction_mₑ": {"in the ab plane": 0.46, "along c": 0.51}, "electron_density_of_states_mass_mₑ": 0.47, "effective_density_of_conduction_states_at_300_K_per_cm3": 8e+18, "conduction_bottom_at": "Γ", "distance_to_the_next_conduction_band_of_its_spin_eV": 1.73, "hole_mass_mₑ": "over 50", "hole_masses_by_direction_mₑ": {"in the ab plane": "over 50", "along c": 38}, "hole_density_of_states_mass_mₑ": 19, "effective_density_of_valence_states_at_300_K_per_cm3": 2.1e+21, "valence_top_at": "Z", "distance_to_the_next_valence_band_of_its_spin_eV": 0.36}, "structure": {"cell": {"a": 8.143, "c": 5.157}, "sites": [["Sr", "4e", 0.1665, 0.6665, 0.4939], ["Mn", "2a", 0, 0, 0], ["Si", "4e", 0.3632, 0.8632, 0.0616], ["O", "2c", 0, 0.5, 0.8335], ["O", "4e", 0.3601, 0.8601, 0.7511], ["O", "8f", 0.0784, 0.196, 0.7914]], "relaxed_in": "r²SCAN+U (U = 1.7 eV on Mn)", "starting_structure": "a measured one from the Crystallography Open Database"}, "ground_state": {"method": "r²SCAN+U", "program": "dft", "energy_above_hull_meV_per_atom": 0, "magnetic_order": "antiferromagnetic"}, "notes_on_the_results": {"notes": ["Holes, whose edge lies at Z: 300 mₑ in the ab plane and 38.0 along c, with a harmonic mean of 91. Their density-of-states mass, with all bands and valleys, is 19.0 mₑ. At the edge's own wavevector, the next band of its spin lies 0.43 eV lower. Among the states within 0.1 eV of the edge, that vertical distance falls to about 0.36 eV."], "on_the_method": {"known_error": "We have no test on magnets or on bands as narrow as its holes', whose masses depend strongly on the functional and the U, and whose real carriers often hop as small polarons."}}, "run_times": {"this_property": ["r²SCAN+U single point with band energies, 6 runs (24 atoms, 175 k-points, spin-polarised): from 37 s (bands at 12 k-points) to 3.9 min (bands at 320 k-points) on 16 vCPUs (AMD EPYC), summing to 9.2 min.", "BoltzTraP2, band interpolation and Boltzmann transport (24 atoms, 8 bands, 137 irreducible k-points): 10 s on 4 vCPUs (AMD EPYC).", "Together these used 2.5 vCPU-hours."]}}